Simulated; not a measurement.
{"formula": "PtCuAl4", "space_group": "P4/mmm", "property": "electric field gradients and quadrupole couplings", "method": {"name": "r²SCAN", "program": "dft", "known_error": "These runs use's own PAW data, which differ from the ground state's."}, "notes": ["The gradients are for atoms at rest. Vzz is the tensor's principal value of largest size. A coupling is the size of eQVzz/h, for the isotope's tabulated quadrupole moment Q (Stone, IAEA, INDC(NDS)-0833, 2021).", "Spin–orbit coupling is left out, which can move the gradients at and beside Pt. In our tests it moved some heavy elements' by next to nothing, and Bi's in Bi₂Se₃ by over half.", "We haven't compared a gradient at Pt with measurement, so the known error doesn't cover it."], "caution": "Some of these results are doubtful; see the notes after them.", "structure": {"cell": {"a": 4.116, "c": 5.84}, "sites": [["Pt", "1a", 0, 0, 0], ["Cu", "1d", 0.5, 0.5, 0.5], ["Al", "4i", 0, 0.5, 0.256]], "relaxed_in": "r²SCAN", "starting_structure": "a calculated one from the Open Quantum Materials Database"}, "values": {"sites": {"Pt": {"Vzz_1e21_V_per_m2": -4.03, "asymmetry": 0.0, "Vzz_axis": "along c"}, "Cu": {"Vzz_1e21_V_per_m2": null}, "Al": {"Vzz_1e21_V_per_m2": 0.45, "asymmetry": 0.64, "isotope": "27Al", "quadrupole_coupling_size_MHz": 1.59, "highest_NQR_line_MHz": 0.447}}}, "ground_state": {"method": "r²SCAN", "program": "dft", "energy_above_hull_meV_per_atom": 4, "magnetic_order": "none"}, "notes_on_the_results": {"notes": ["In 10²¹ V/m², Vzz comes out as +0.15 (asymmetry 0.00) at Cu. That isn't given as a value, since it changes much with the k-points.", "By Löwdin's projections in the DFT code, Pt's d orbitals hold 9.06 electrons, and dxy + dx²−y² − (dxz + dyz)/2 − dz² is +0.03, with z along the axis of Vzz. These counts move charge from anions to cations, so they compare only between sites with like neighbours, and to about 0.03 electron. A positive imbalance makes Vzz more positive, but uneven p orbitals, which aren't counted, often outweigh it.", "The gradient at Pt is what is left of large parts that cancel.", "At Al, a coarser mesh of k-points may change the gradient by up to a quarter, or by 0.04 × 10²¹ V/m² where it is small."]}, "run_times": {"this_property": ["r²SCAN single point with electric field gradients (6 atoms, 3,920 k-points): 23 s on 4 vCPUs (Intel Xeon).", "r²SCAN single point with electric field gradients on a coarser k-mesh as a check (6 atoms, 1,936 k-points): 20 s on 4 vCPUs (Intel Xeon).", "r²SCAN single point (6 atoms, 864 k-points): 10 s on 4 vCPUs (AMD EPYC).", "Together these used 3.5 vCPU-minutes."]}}